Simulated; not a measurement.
{"formula": "ZrRuPdGa", "space_group": "I-4m2", "property": "orbital make-up of the electronic states", "method": {"name": "r²SCAN, with Löwdin's projections of the states", "program": "our DFT code", "known_error": "In our tests on 61 crystals, our DFT code and VASP agreed within 0.05 eV on a centre and 1 point on a share nine times in ten, but another choice of orbitals often changes a share by 10 to 60% of itself, and typically moves a centre by 0.1 eV, or by 0.3 for an early metal's d and 0.7 for a metal's p."}, "notes": ["Our DFT code projects the states on free atoms' orbitals, made orthogonal by Löwdin's method, and our own script averages over energy, so counts and shares are approximate.", "A shell's centre is the mean energy of the middle 80% of its filled states, over all its element's atoms, and its marks are the means around their 10% and 90% points. Its count includes its share of the bonds, so a formally empty shell has one too.", "Energies are from the Fermi level, and states are counted down to −12 eV, or −17 for Zr 4d, Ga 4s and Ga 4p. A shell may have gaps between its marks, so its centre is a mean and needn't be a level. Weight in a distant band can pull a mark far out, and the centre too.", "Densities of states are of both spins, and are converged to about 5%, except beside narrow peaks and in dips. Those at the Fermi level are averaged over about 0.1 eV, so beside a steep edge they take in its tail.", "The rest of the states lies in shells that aren't named, such as most elements' outer s, or in no orbital, as between the atoms. Most metals' empty p shells aren't projected on, so their neighbours' counts and shares take in part of that weight."], "structure": {"cell": {"a": 4.239, "c": 7.043}, "sites": [["Zr", "2a", 0, 0, 0], ["Ru", "2c", 0, 0.5, 0.25], ["Pd", "2d", 0, 0.5, 0.75], ["Ga", "2b", 0, 0, 0.5]], "relaxed_in": "r²SCAN", "starting_structure": "a calculated one from the Alexandria database"}, "values": {"filled_shells": {"Zr 4d": {"electrons_per_atom": 2.9, "centre_eV": -2.95, "lower_mark_eV": -5.8, "upper_mark_eV": -0.7}, "Ru 4d": {"electrons_per_atom": 7.5, "centre_eV": -2.15, "lower_mark_eV": -4.5, "upper_mark_eV": -1.0}, "Pd 4d": {"electrons_per_atom": 9.1, "centre_eV": -4.06, "lower_mark_eV": -5.1, "upper_mark_eV": -2.2}, "Ga 4s": {"electrons_per_atom": 1.2, "centre_eV": -7.13, "lower_mark_eV": -8.5, "upper_mark_eV": -2.0}, "Ga 4p": {"electrons_per_atom": 2.3, "centre_eV": -3.42, "lower_mark_eV": -5.4, "upper_mark_eV": -0.8}}, "states_at_the_fermi_level_per_eV_per_atom": 0.27, "mean_states_per_eV_per_atom_in_ranges_from_the_fermi_level": {"−1.5 to 0 eV": 0.67, "−0.3 to 0 eV": 0.29, "0 to 0.3 eV": 0.29, "0 to 1.5 eV": 0.51}, "shares_at_the_fermi_level_percent": {"Zr 4d": 30, "Ru 4d": 26, "Ga 4p": 22, "Pd 4d": 12, "Ga 4s": 1, "the rest": 9}, "states_at_the_fermi_level_per_eV_per_atom_of_its_element": {"Zr 4d": 0.33, "Ru 4d": 0.28, "Pd 4d": 0.13, "Ga 4s": 0.016, "Ga 4p": 0.23}}, "ground_state": {"method": "r²SCAN", "program": "our DFT code", "energy_above_hull_meV_per_atom": 42, "magnetic_order": "none"}, "notes_on_the_results": {"notes": ["Within 1.5 eV of the Fermi level the density of states, per eV and atom and averaged over about 0.1 eV, is highest (1.62) at the lower end of that range. Within 1.5 eV of the Fermi level it is lowest (0.066) at +1.40 eV."]}, "run_times": {"this_property": ["Our DFT code, r²SCAN single point with density of states (4 atoms, 10×10×10 k-mesh, 19×19×19 k-mesh for the density of states): 52 s on 4 vCPUs (AMD EPYC)."]}}